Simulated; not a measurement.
{"formula": "UCu5Sn", "space_group": "P6_3/mmc", "property": "relaxed structure and formation energy", "method": {"name": "r²SCAN", "program": "dft", "known_error": "On compounds of Pa to Cm in our tests, with or without rVV10, it missed over 50 measured formation enthalpies by 0.07 to 0.08 eV per atom and 147 volumes by 2.2% on average. Its competing phases and elements may have used any of our builds. Put on one zero, their energies agreed within 0.13 meV per atom in nine of ten, but about one magnetic run in fifty ended in another state."}, "notes": ["A learned potential took the relaxation's first steps, and DFT finished it. No distortion of lower symmetry was looked for, except any that an order of spins or orbitals brings, so the crystal may be unstable against one.", "The values with spin–orbit coupling rest on a further run, with no atom moved and the spins started along c. All the others leave it out. With Pa to Cm we haven't tested the coupling's effect on the formation energy against measurement, and it can differ much between functionals and between programs.", "The hull is built from a list of measured and predicted phases of these elements, in the same method. Most of those were relaxed by a learned potential and then loosely by DFT, which in a few left the potential's cell as it was.", "In our tests the cohesive energies of 22 transition metals missed by 0.4 eV per atom on average, and a compound carries its elements' errors in proportion.", "In our tests the cohesive energies of Th to Cm missed by up to 1 eV per atom.", "The states at the Fermi level are averaged over about 0.1 eV.", "A label such as U1 counts that element's sites, in the structure's order.", "The formation energy is relative to α-U, fcc Cu and grey Sn.", "Our list of phases has no other structure of this formula, so none was compared.", "r²SCAN puts grey tin, the reference for Sn, about 0.1 eV per atom too far below white tin, the metal (against the real difference in Mehl et al., arXiv:2010.07168). So a metal's formation energy can be about 0.1 eV too high for each Sn atom, as our fit to measured intermetallics also finds, with a wide scatter. That changes its energy above the hull only where elemental Sn is a competing phase.", "A partly filled 5f shell has several states in r²SCAN, and a calculation can end in one that is up to 0.1 eV per atom above the lowest, with another gap and another ranking of the magnetic orders. In our tests, r²SCAN's volumes for metals with moments on uranium ran from 4% too small to 7% too large.", "The moments on uranium are the spins alone, without the orbital moment, which opposes the spin and is usually as large or larger. The real moments on uranium, and their order, may be quite different, and in many such metals they vanish.", "Uranium has no stable isotope, so this crystal is radioactive.", "DFT can miss strong correlation in the 5f bands of uranium, so the real states at the Fermi level may be quite different.", "r²SCAN can give a metal moments that are too large, or that the real one lacks, and can choose the wrong order."], "caution": "Some of these results are doubtful; see the notes after them.", "values": {"formation_energy_eV_per_atom": -0.098, "energy_above_hull_meV_per_atom": 0, "cohesive_energy_eV_per_atom": 4.13, "band_gap_eV": 0.0, "states_at_fermi_level_per_eV_per_atom": 0.47, "unenhanced_sommerfeld_coefficient_mJ_per_K2_per_mol_of_atoms": 1.11, "density_g_per_cm3": 10.35, "volume_Å3_per_atom": 15.46, "magnetic_order": "antiferromagnetic", "kind_of_order_is_decided_in_this_method": true, "net_moment_μB_per_formula_unit": 0.0, "formation_energy_with_spin_orbit_eV_per_atom": -0.097, "band_gap_with_spin_orbit_eV": 0.0, "states_at_fermi_level_with_spin_orbit_per_eV_per_atom": 0.41, "dimensions_of_bonding": 3, "is_polar": false, "nearest_neighbours_Å": {"Cu–Cu": 2.48, "Cu–Sn": 2.64, "U–Cu": 2.86}, "neighbours": {"U1": "12 Cu (6 at 3.01 and 6 at 3.33 Å) and 6 Sn at 3.34 Å", "U2": "18 Cu (6 at 2.86 and 12 at 3.23 Å) and 2 Sn at 3.36 Å", "Cu1 and Cu2": "9 Cu (6 at 2.52 and 3 at 2.86 Å) and 3 U at 2.86 Å", "Cu3": "3 Cu at 2.53 Å, 4 Sn (1 at 2.64 and 3 at 2.97 Å) and 3 U at 3.01 Å", "Cu4": "7 Cu at 2.48 to 2.53 Å, 2 Sn at 2.79 Å and 3 U (2 at 3.23 and 1 at 3.33 Å) [icosahedron]", "Sn": "10 Cu (1 at 2.64, 6 at 2.79 and 3 at 2.97 Å) and 4 U (3 at 3.34 and 1 at 3.36 Å)"}, "lowest_mixture_of_other_formulas": [{"formula": "Cu", "share_of_atoms": 0.571}, {"formula": "U3Cu4Sn4", "space_group": "Immm", "share_of_atoms": 0.393, "formation_energy_eV_per_atom": -0.226, "structure_is_by_analogy": true}, {"formula": "U", "share_of_atoms": 0.036}], "energy_above_that_mixture_meV_per_atom": -9}, "structure": {"cell": {"a": 4.961, "c": 20.306}, "sites": [["U", "2a", 0, 0, 0], ["U", "2c", "1/3", "2/3", 0.25], ["Cu", "2b", 0, 0, 0.25], ["Cu", "2d", "1/3", "2/3", 0.75], ["Cu", "4f", "1/3", "2/3", 0.5453], ["Cu", "12k", 0.1663, 0.3326, 0.6479], ["Sn", "4f", "1/3", "2/3", 0.0845]], "relaxed_in": "r²SCAN", "before_relaxation": {"source": "a calculated one from the Materials Project", "space_group": "P6_3/mmc", "cell": {"a": 4.977, "c": 20.31}, "sites": [["U", "2a", 0, 0, 0], ["U", "2c", "1/3", "2/3", 0.25], ["Cu", "2b", 0, 0, 0.25], ["Cu", "2d", "1/3", "2/3", 0.75], ["Cu", "4f", "1/3", "2/3", 0.5436], ["Cu", "12k", 0.1659, 0.3318, 0.6473], ["Sn", "4f", "1/3", "2/3", 0.0845]]}}, "measured": ["The measured magnetic order is ferrimagnetic, in ferromagnetic planes that alternate along c, at 1.4 K, by neutron diffraction, on a powder (Tran et al., Journal of Physics: Condensed Matter, 2000).", "The measured ordered moment of its U atoms is 2.14 μB, the larger of two uranium sites' moments, at 1.4 K, by neutron diffraction, on a powder (Tran et al., Journal of Physics: Condensed Matter, 2000). In U the orbital moment opposes the spin and is often the larger, so the measured moment can't be compared with a calculated spin, and any nearness of the two is chance.", "The measured Curie temperature is 53 K (quoted by Tran et al., Journal of Physics: Condensed Matter, 2000).", "The measured direction of the moments is along c, at 1.4 K, by neutron diffraction, on a powder (Tran et al., Journal of Physics: Condensed Matter, 2000).", "A real order can be non-collinear, or repeat over a longer distance than any of the few arrangements that are calculated.", "An ordered moment that is measured by neutrons includes the orbital part, and in an antiferromagnet is lowered by zero-point fluctuations of the spins, while a calculated one is the spin within a sphere."], "notes_on_the_results": {"notes": ["The relaxed crystal is itself among the listed phases, one from the Materials Project, and the Materials Project or the COD lists a sample in its space group.", "In its magnetic order, a distortion strains the crystal by up to 0.3%, which is averaged out in the structure that is given."]}, "run_times": {"relaxation_and_ground_state": ["r²SCAN single point, 2 runs (28 atoms): 28 s (98 k-points, light settings) and 2.1 min (50 k-points, spin-polarised) on 4 vCPUs.", "r²SCAN single point, 2 runs (spin-polarised, light settings): 23 s (28 atoms, 98 k-points) and 2.8 min (56 atoms, 48 k-points) on 16 vCPUs (AMD EPYC).", "r²SCAN relaxation, 3 runs (spin-polarised): from 7.8 min (28 atoms, 128 k-points, 6 steps) to 2.8 h (56 atoms, 150 k-points, 5 steps) on 16 vCPUs, summing to 3.1 h.", "r²SCAN single point, 7 runs (spin-polarised): from 48 s (28 atoms, 98 k-points, light settings) to 95 min (56 atoms, 150 k-points) on 16 vCPUs, summing to 2.0 h.", "r²SCAN single point (56 atoms, 48 k-points, spin-polarised, light settings): 37 min on 32 vCPUs (Intel Xeon).", "r²SCAN single point with band energies (56 atoms, 150 k-points, bands at 90 k-points, spin-polarised): 11 min on 16 vCPUs (AMD EPYC).", "r²SCAN single point with band energies (56 atoms, 150 k-points, bands at 90 k-points, spin-polarised): 3.8 h on 16 vCPUs (Intel Xeon).", "r²SCAN single point with density of states (56 atoms, 24 k-points, 192-point k-mesh for the density of states, spin-polarised): 8.1 min on 16 vCPUs (Intel Xeon).", "r²SCAN+SOC single point with density of states (56 atoms, 24 k-points, 192-point k-mesh for the density of states): 26 min on 16 vCPUs (Intel Xeon).", "Together these used 174 vCPU-hours."]}}